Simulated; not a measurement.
{"series": "Ions by the loss of OtBu from MCl3(OtBu), in the gas", "what_changes": "the central atom, M", "about": "These values are gathered from the members' own records, and the series may have further members that aren't given here. A pair of members is compared in the methods that have both. The methods disagree on it if two put it in opposite orders, each by more than any stated margin, and it's otherwise too close to tell if one is within that margin. Signs are counted likewise. A percentage is null where the mean size is within the margin. Agreement between methods doesn't show that they're right.", "quantities": [{"quantity": "the threshold at 0 K of dissociative attachment, with the electron on what is lost, in eV", "methods_and_checks": ["A threshold is the least energy that an electron has to bring for the parts at rest, with no barrier or resonance calculated, and a negative one means that the step gives out energy. Single points in PySCF, in a triple-zeta basis with diffuse functions (quadruple zeta for CCSD(T)), on ωB97X-D3(BJ) structures, with a shared spin–orbit shift and, unless the value is vertical, zero-point energy. A member may never have been made. Each ion has the lowest form that any start reached. Other isomers weren't searched for, and may lie lower. Thresholds of attachment aren't checked against measurements."], "members": [{"member": "e⁻ + TiCl3(OtBu) → TiCl3 + OtBu⁻", "ωB97M-V": 2.25, "PBE0-D3(BJ)": 2.43, "r²SCAN-D4": 2.65, "B2GP-PLYP-D3(BJ)": 2.72}, {"member": "e⁻ + ZrCl3(OtBu) → ZrCl3 + OtBu⁻", "ωB97M-V": 3.36, "PBE0-D3(BJ)": 3.36, "r²SCAN-D4": 3.3, "B2GP-PLYP-D3(BJ)": 3.51}, {"member": "e⁻ + HfCl3(OtBu) → HfCl3 + OtBu⁻", "ωB97M-V": 3.75, "PBE0-D3(BJ)": 3.71, "r²SCAN-D4": 3.65, "B2GP-PLYP-D3(BJ)": 3.87}, {"member": "e⁻ + VCl3(OtBu) → VCl3 + OtBu⁻", "ωB97M-V": 1.49, "PBE0-D3(BJ)": 1.66, "r²SCAN-D4": 1.96, "B2GP-PLYP-D3(BJ)": 2.03}, {"member": "e⁻ + TaCl3(OtBu) → TaCl3 + OtBu⁻", "note": "The methods disagree on the spin of TaCl3: the triplet is lower in PBE0-D3(BJ), by up to 0.03 eV. The relaxed TaCl3 is taken as the singlet in every method. In ωB97M-V, TaCl3 is a mixture of spins (⟨S²⟩ is 0.43, against 0.00 for a pure singlet), and no energy is corrected for that.", "ωB97M-V": 2.84, "PBE0-D3(BJ)": 2.99, "r²SCAN-D4": 2.93, "B2GP-PLYP-D3(BJ)": 3.06}, {"member": "e⁻ + MoCl3(OtBu) → MoCl3 + OtBu⁻", "ωB97M-V": 1.64, "PBE0-D3(BJ)": 1.75, "r²SCAN-D4": 1.85, "B2GP-PLYP-D3(BJ)": 1.9}, {"member": "e⁻ + SiCl3(OtBu) → SiCl3 + OtBu⁻", "ωB97M-V": 3.36, "PBE0-D3(BJ)": 3.15, "r²SCAN-D4": 3.04, "B2GP-PLYP-D3(BJ)": 3.3, "CCSD(T)": 3.33}, {"member": "e⁻ + GeCl3(OtBu) → GeCl3 + OtBu⁻", "ωB97M-V": 1.9, "PBE0-D3(BJ)": 1.83, "r²SCAN-D4": 1.71, "B2GP-PLYP-D3(BJ)": 1.99}, {"member": "e⁻ + SnCl3(OtBu) → SnCl3 + OtBu⁻", "ωB97M-V": 1.41, "PBE0-D3(BJ)": 1.33, "r²SCAN-D4": 1.23, "B2GP-PLYP-D3(BJ)": 1.45}], "agreement": {"margin": 0.05, "all methods": {"on_each_member's_sign": {"agree": 9, "disagree": 0}, "on_each_pair's_order": {"agree": 32, "disagree": 3, "too_close_to_tell": 1}}, "PBE0-D3(BJ) against ωB97M-V": {"on_each_member's_sign": {"agree": 9, "disagree": 0}, "on_each_pair's_order": {"agree": 35, "disagree": 0, "too_close_to_tell": 1}, "mean_difference": 0.0233, "mean_absolute_difference_as_percent_of_the_mean_size": 4.6, "mean_absolute_difference_in_changes_between_members_as_percent_of_their_mean_size": 15.0}, "r²SCAN-D4 against ωB97M-V": {"on_each_member's_sign": {"agree": 9, "disagree": 0}, "on_each_pair's_order": {"agree": 32, "disagree": 3, "too_close_to_tell": 1}, "mean_difference": 0.0356, "mean_absolute_difference_as_percent_of_the_mean_size": 9.2, "mean_absolute_difference_in_changes_between_members_as_percent_of_their_mean_size": 30.5}, "B2GP-PLYP-D3(BJ) against ωB97M-V": {"on_each_member's_sign": {"agree": 9, "disagree": 0}, "on_each_pair's_order": {"agree": 33, "disagree": 1, "too_close_to_tell": 2}, "mean_difference": 0.203, "mean_absolute_difference_as_percent_of_the_mean_size": 8.9, "mean_absolute_difference_in_changes_between_members_as_percent_of_their_mean_size": 21.3}}}, {"quantity": "the threshold at 0 K of dissociative ionisation, in eV", "methods_and_checks": ["A threshold is the least energy that an electron has to bring for the parts at rest, with no barrier or resonance calculated, and a negative one means that the step gives out energy. Single points in PySCF, in a triple-zeta basis with diffuse functions (quadruple zeta for CCSD(T)), on ωB97X-D3(BJ) structures, with a shared spin–orbit shift and, unless the value is vertical, zero-point energy. A member may never have been made. Each ion has the lowest form that any start reached. Other isomers weren't searched for, and may lie lower. The check that follows covers only the members that are marked as within it. On 16 measured thresholds of dissociative ionisation (of halomethanes, three hydrides and three carbonyls), ωB97M-V is off by a mean of 0.25 eV (2.1%), which passes the limit of 3% that was set beforehand, as do its trends."], "members": [{"member": "e⁻ + TiCl3(OtBu) → TiCl3⁺ + OtBu + 2 e⁻", "ωB97M-V": 13.2, "PBE0-D3(BJ)": 13.07, "r²SCAN-D4": 13.03, "B2GP-PLYP-D3(BJ)": 13.3}, {"member": "e⁻ + ZrCl3(OtBu) → ZrCl3⁺ + OtBu + 2 e⁻", "ωB97M-V": 13.02, "PBE0-D3(BJ)": 12.83, "r²SCAN-D4": 12.78, "B2GP-PLYP-D3(BJ)": 13.17}, {"member": "e⁻ + HfCl3(OtBu) → HfCl3⁺ + OtBu + 2 e⁻", "ωB97M-V": 13.31, "PBE0-D3(BJ)": 13.12, "r²SCAN-D4": 13.14, "B2GP-PLYP-D3(BJ)": 13.45}, {"member": "e⁻ + TaCl3(OtBu) → TaCl3⁺ + OtBu + 2 e⁻", "ωB97M-V": 12.31, "PBE0-D3(BJ)": 12.17, "r²SCAN-D4": 12.12, "B2GP-PLYP-D3(BJ)": 12.39}, {"member": "e⁻ + MoCl3(OtBu) → MoCl3⁺ + OtBu + 2 e⁻", "ωB97M-V": 12.52, "PBE0-D3(BJ)": 12.38, "r²SCAN-D4": 12.33, "B2GP-PLYP-D3(BJ)": 12.58}, {"member": "e⁻ + SiCl3(OtBu) → SiCl3⁺ + OtBu + 2 e⁻", "ωB97M-V": 12.89, "PBE0-D3(BJ)": 12.77, "r²SCAN-D4": 12.72, "B2GP-PLYP-D3(BJ)": 12.96, "CCSD(T)": 13.04}, {"member": "e⁻ + GeCl3(OtBu) → GeCl3⁺ + OtBu + 2 e⁻", "ωB97M-V": 12.16, "PBE0-D3(BJ)": 12.02, "r²SCAN-D4": 12.02, "B2GP-PLYP-D3(BJ)": 12.28}, {"member": "e⁻ + SnCl3(OtBu) → SnCl3⁺ + OtBu + 2 e⁻", "ωB97M-V": 11.86, "PBE0-D3(BJ)": 11.69, "r²SCAN-D4": 11.72, "B2GP-PLYP-D3(BJ)": 11.95}], "agreement": {"margin": 0.05, "all methods": {"on_each_member's_sign": {"agree": 8, "disagree": 0}, "on_each_pair's_order": {"agree": 27, "disagree": 0, "too_close_to_tell": 1}}, "PBE0-D3(BJ) against ωB97M-V": {"on_each_member's_sign": {"agree": 8, "disagree": 0}, "on_each_pair's_order": {"agree": 27, "disagree": 0, "too_close_to_tell": 1}, "mean_difference": -0.153, "mean_absolute_difference_as_percent_of_the_mean_size": 1.2, "mean_absolute_difference_in_changes_between_members_as_percent_of_their_mean_size": 4.9}, "r²SCAN-D4 against ωB97M-V": {"on_each_member's_sign": {"agree": 8, "disagree": 0}, "on_each_pair's_order": {"agree": 28, "disagree": 0}, "mean_difference": -0.176, "mean_absolute_difference_as_percent_of_the_mean_size": 1.4, "mean_absolute_difference_in_changes_between_members_as_percent_of_their_mean_size": 5.7}, "B2GP-PLYP-D3(BJ) against ωB97M-V": {"on_each_member's_sign": {"agree": 8, "disagree": 0}, "on_each_pair's_order": {"agree": 28, "disagree": 0}, "mean_difference": 0.101, "mean_absolute_difference_as_percent_of_the_mean_size": 0.8, "mean_absolute_difference_in_changes_between_members_as_percent_of_their_mean_size": 6.2}}}, {"quantity": "the threshold at 0 K of dissociative attachment, with the electron on what remains, in eV", "methods_and_checks": ["A threshold is the least energy that an electron has to bring for the parts at rest, with no barrier or resonance calculated, and a negative one means that the step gives out energy. Single points in PySCF, in a triple-zeta basis with diffuse functions (quadruple zeta for CCSD(T)), on ωB97X-D3(BJ) structures, with a shared spin–orbit shift and, unless the value is vertical, zero-point energy. A member may never have been made. Each ion has the lowest form that any start reached. Other isomers weren't searched for, and may lie lower. Thresholds of attachment aren't checked against measurements."], "members": [{"member": "e⁻ + TiCl3(OtBu) → TiCl3⁻ + OtBu", "ωB97M-V": 1.85, "PBE0-D3(BJ)": 2.06, "r²SCAN-D4": 2.53, "B2GP-PLYP-D3(BJ)": 2.54}, {"member": "e⁻ + ZrCl3(OtBu) → ZrCl3⁻ + OtBu", "note": "The methods disagree on the spin of ZrCl3⁻: the triplet is lower in PBE0-D3(BJ), by up to 0.02 eV. The relaxed ZrCl3⁻ is taken as the singlet in every method. In the reference determinant of B2GP-PLYP-D3(BJ), ZrCl3⁻ is a mixture of spins (⟨S²⟩ is 0.62, against 0.00 for a pure singlet), which makes B2GP-PLYP-D3(BJ) less sure.", "ωB97M-V": 3.71, "PBE0-D3(BJ)": 3.73, "r²SCAN-D4": 3.73, "B2GP-PLYP-D3(BJ)": 4.04}, {"member": "e⁻ + HfCl3(OtBu) → HfCl3⁻ + OtBu", "ωB97M-V": 4.19, "PBE0-D3(BJ)": 4.17, "r²SCAN-D4": 4.26, "B2GP-PLYP-D3(BJ)": 4.36}, {"member": "e⁻ + TaCl3(OtBu) → TaCl3⁻ + OtBu", "note": "The doublet of TaCl3⁻ lies too close to its quartet to be sure of its spin.", "ωB97M-V": 3.35, "PBE0-D3(BJ)": 3.23, "r²SCAN-D4": 3.35, "B2GP-PLYP-D3(BJ)": 3.65}, {"member": "e⁻ + MoCl3(OtBu) → MoCl3⁻ + OtBu", "ωB97M-V": 0.9, "PBE0-D3(BJ)": 1.01, "r²SCAN-D4": 1.25, "B2GP-PLYP-D3(BJ)": 1.33}, {"member": "e⁻ + SiCl3(OtBu) → SiCl3⁻ + OtBu", "ωB97M-V": 2.11, "PBE0-D3(BJ)": 2.02, "r²SCAN-D4": 2.06, "B2GP-PLYP-D3(BJ)": 2.28, "CCSD(T)": 2.3}, {"member": "e⁻ + GeCl3(OtBu) → GeCl3⁻ + OtBu", "ωB97M-V": -0.2, "PBE0-D3(BJ)": -0.25, "r²SCAN-D4": -0.29, "B2GP-PLYP-D3(BJ)": 0.01}, {"member": "e⁻ + SnCl3(OtBu) → SnCl3⁻ + OtBu", "ωB97M-V": -0.9, "PBE0-D3(BJ)": -1.0, "r²SCAN-D4": -1.03, "B2GP-PLYP-D3(BJ)": -0.86}], "agreement": {"margin": 0.05, "all methods": {"on_each_member's_sign": {"agree": 7, "disagree": 0, "too_close_to_tell": 1}, "on_each_pair's_order": {"agree": 27, "disagree": 1}}, "PBE0-D3(BJ) against ωB97M-V": {"on_each_member's_sign": {"agree": 8, "disagree": 0}, "on_each_pair's_order": {"agree": 27, "disagree": 0, "too_close_to_tell": 1}, "mean_difference": -0.005, "mean_absolute_difference_as_percent_of_the_mean_size": 4.2, "mean_absolute_difference_in_changes_between_members_as_percent_of_their_mean_size": 5.9}, "r²SCAN-D4 against ωB97M-V": {"on_each_member's_sign": {"agree": 8, "disagree": 0}, "on_each_pair's_order": {"agree": 27, "disagree": 1}, "mean_difference": 0.106, "mean_absolute_difference_as_percent_of_the_mean_size": 8.1, "mean_absolute_difference_in_changes_between_members_as_percent_of_their_mean_size": 13.1}, "B2GP-PLYP-D3(BJ) against ωB97M-V": {"on_each_member's_sign": {"agree": 7, "disagree": 0, "too_close_to_tell": 1}, "on_each_pair's_order": {"agree": 27, "disagree": 1}, "mean_difference": 0.292, "mean_absolute_difference_as_percent_of_the_mean_size": 13.6, "mean_absolute_difference_in_changes_between_members_as_percent_of_their_mean_size": 10.2}}}]}